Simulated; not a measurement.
{"formula": "C9H12N2O4", "space_group": "P2_1", "property": "refractive index and optical absorption", "method": {"name": "r²SCAN+rVV10 by independent particles, moved to HSE06's gap, without excitons, local fields, phonons or spin–orbit coupling", "program": "dft", "known_error": "In our tests on three crystals of molecules or rare-gas atoms the refractive index was 6 to 9% too high, partly because their relaxed cells are denser than the measured ones."}, "notes": ["Local fields, which are strong in a molecule or a molecular ion, would lower the index most along its bonds, and can halve the birefringence, though they hardly changed a carbonate's.", "The onsets rest on HSE06's gap, which is too narrow in such crystals, and leave out excitons, which lower a real edge and so take back much of that error, or reverse it. In our two tests, that gap lay 0.3 and 0.4 eV above the measured edge of absorption.", "Coordinates of k are in the reciprocal axes of the conventional cell.", "The remaining notes are on the crystal's structure and ground state.", "In a crystal of molecules, the gap in r²SCAN+rVV10 was typically 35 to 45% narrower than by G₀W₀ in our tests."], "values": {"refractive_index_at_long_wavelengths": 1.76, "electronic_permittivity": 3.1, "refractive_index_at_589_nm": 1.82, "refractive_index_at_589_nm_by_polarisation": {"at 23° from c": 1.77, "along b": 1.82, "at 27° from a": 1.87}, "birefringence_at_long_wavelengths": 0.109, "birefringence_at_589_nm": 0.101, "abbe_number": 16, "onset_of_direct_absorption_at_1_per_μm_eV": 3.88, "onset_above_band_gap_eV": 0.07, "onset_of_direct_absorption_at_10_per_μm_eV": 3.88, "direct_absorption_at_589_nm_per_μm": 0, "efficiency_of_an_ideal_solar_cell_0.5_μm_thick_by_direct_absorption_percent": 0.1}, "structure": {"cell": {"a": 6.053, "b": 5.331, "c": 14.367, "beta": 93.22}, "sites": [["C", "2a", 0.0133, 0, 0.0886], ["C", "2a", 0.0307, 0.2508, 0.7579], ["C", "2a", 0.0376, 0.586, 0.6407], ["C", "2a", 0.0562, 0.7711, 0.1473], ["C", "2a", 0.1355, 0.7851, 0.5972], ["C", "2a", 0.1498, 0.4584, 0.7143], ["C", "2a", 0.3483, 0.8559, 0.628], ["C", "2a", 0.3643, 0.5323, 0.7432], ["C", "2a", 0.4646, 0.732, 0.7003], ["H", "2a", 0.029, 0.9555, 0.0148], ["H", "2a", 0.0723, 0.6406, 0.2908], ["H", "2a", 0.0488, 0.8842, 0.5405], ["H", "2a", 0.0824, 0.9302, 0.8335], ["H", "2a", 0.1274, 0.0265, 0.3831], ["H", "2a", 0.1566, 0.5655, 0.9042], ["H", "2a", 0.2113, 0.6751, 0.1371], ["H", "2a", 0.2738, 0.2039, 0.0707], ["H", "2a", 0.345, 0.1522, 0.9192], ["H", "2a", 0.3695, 0.2895, 0.2773], ["H", "2a", 0.455, 0.4318, 0.7987], ["H", "2a", 0.4922, -0.0016, 0.9922], ["O", "2a", 0.1625, 0.1945, 0.1176], ["O", "2a", 0.3414, 0.1832, 0.5232], ["O", "2a", 0.3571, 0.6218, 0.3923], ["O", "2a", 0.4462, 0.1697, 0.9767], ["N", "2a", 0.1357, 0.1112, 0.8368], ["N", "2a", 0.4514, 0.0673, 0.5831]], "relaxed_in": "r²SCAN+rVV10", "starting_structure": "a measured one from the Crystallography Open Database"}, "ground_state": {"method": "r²SCAN+rVV10", "program": "dft", "energy_above_hull_meV_per_atom": 333, "magnetic_order": "none"}, "notes_on_the_results": {"notes": ["Every transition is moved up by 0.85 eV, which makes the least direct gap 3.88 eV, as in HSE06. The band gap in HSE06 is 3.80 eV, and without phonons nothing is absorbed between the two.", "The transition across r²SCAN+rVV10's least direct gap, at a point near k = (0.5, 0.44, −0.5), is weak: its Kane energy 2|p|²/m is 0.82 eV, as a mean over polarisations. Several states lie at each end, and the Kane energy is summed over those at one end. The first transition at that point whose mean Kane energy is 1 eV or more lies 1.47 eV higher. But absorption is strong just above that gap, so the transition across the least direct gap doesn't describe the edge.", "Some polarisation reaches 1 per μm at 3.88 eV, and at 4.15 eV all of them do, a spread of 0.27 eV. The first polarisation lies along b and the last at 38° from a, 90° apart.", "Up to 11 eV, the mean ε₂, smoothed by 0.1 eV, has 6 peaks, of which the lowest in energy and the most prominent are 4.0 at 4.0 eV, 2.3 at 5.6 eV, 2.8 at 6.4 eV and 2.4 at 6.8 eV.", "The remaining notes are on the crystal's structure and ground state.", "Its volume ends 8% smaller than in the measured structure from which it began. The calculation leaves out thermal and zero-point expansion."]}, "run_times": {"this_property": ["HSE06 single point with band energies (54 atoms, 30 k-points, bands at 8 k-points): 40 s on 32 vCPUs (AMD EPYC).", "r²SCAN+rVV10 single point with independent-particle optics (54 atoms, 40 k-points, 20-point k-mesh for the optics, 202 bands, k·p interpolation between the k-points): 25 s on 16 vCPUs (AMD EPYC).", "r²SCAN+rVV10 single point with independent-particle optics (54 atoms, 40 k-points, 1 k-point for the optics, 73 empty bands): 30 s on 16 vCPUs (AMD EPYC).", "Together these used 36 vCPU-minutes."]}}